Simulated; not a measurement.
{"formula": "Ag2Au8In", "space_group": "C2/m", "property": "relaxed structure and formation energy", "method": {"name": "r²SCAN", "program": "dft", "known_error": "On alloys and other crystals with few anions or none in our tests, it missed measured formation enthalpies by 0.05 eV per atom and volumes by 1.5% on average. Its competing phases and elements may have used any of our builds. Put on one zero, their energies agreed within 0.13 meV per atom in nine of ten, but about one magnetic run in fifty ended in another state."}, "notes": ["A learned potential took the relaxation's first steps, and DFT finished it. No distortion of lower symmetry was looked for, except any that an order of spins or orbitals brings, so the crystal may be unstable against one.", "The values with spin–orbit coupling rest on a further run, with no atom moved. All the others leave it out.", "The hull is built from a list of measured and predicted phases of these elements, in the same method. Most of those were relaxed by a learned potential and then loosely by DFT, which in a few left the potential's cell as it was.", "In our tests the cohesive energies of 22 transition metals missed by 0.4 eV per atom on average, and a compound carries its elements' errors in proportion.", "The states at the Fermi level are averaged over about 0.1 eV.", "A label such as Au1 counts that element's sites, in the structure's order.", "The formation energy is relative to fcc Ag, fcc Au and tetragonal In.", "Our list of phases has no other structure of this formula, so none was compared."], "values": {"formation_energy_eV_per_atom": -0.062, "energy_above_hull_meV_per_atom": 32, "cohesive_energy_eV_per_atom": 3.29, "band_gap_eV": 0.0, "states_at_fermi_level_per_eV_per_atom": 0.27, "unenhanced_sommerfeld_coefficient_mJ_per_K2_per_mol_of_atoms": 0.63, "density_g_per_cm3": 15.38, "volume_Å3_per_atom": 18.71, "magnetic_order": "none", "formation_energy_with_spin_orbit_eV_per_atom": -0.062, "band_gap_with_spin_orbit_eV": 0.0, "states_at_fermi_level_with_spin_orbit_per_eV_per_atom": 0.27, "dimensions_of_bonding": 3, "is_polar": false, "nearest_neighbours_Å": {"Au–Au": 2.79, "Au–In": 2.83, "Ag–Au": 2.85}, "neighbours": {"Ag": "11 Au at 2.85 to 3.00 Å", "Au1": "6 Au at 2.79 to 2.97 Å, 2 Ag at 2.85 Å and 2 In at 2.94 Å", "Au2": "1 In at 2.83 Å, 3 Ag (2 at 2.87 and 1 at 2.94 Å) and 8 Au at 2.90 to 2.97 Å [cuboctahedron]", "Au3": "7 Au at 2.80 to 2.93 Å, 3 Ag (1 at 2.87, 1 at 2.96 and 1 at 3.00 Å) and 1 In at 2.93 Å", "In": "10 Au (2 at 2.83, 4 at 2.93 and 4 at 2.94 Å)"}, "shortest_distances_of_other_pairs_Å": {"Ag–In": 3.94}, "lowest_mixture_of_other_formulas": [{"formula": "AgAu3", "space_group": "Pm-3m", "share_of_atoms": 0.727, "formation_energy_eV_per_atom": -0.06, "structure_is_from": "the Materials Project"}, {"formula": "Au10In3", "space_group": "P6_3/m", "share_of_atoms": 0.169, "formation_energy_eV_per_atom": -0.131, "structure_is_from": "the Materials Project"}, {"formula": "AuIn", "space_group": "Cmcm", "share_of_atoms": 0.104, "formation_energy_eV_per_atom": -0.28, "structure_is_from": "our own calculations"}], "energy_above_that_mixture_meV_per_atom": 32}, "structure": {"cell": {"a": 14.149, "b": 5.731, "c": 5.084, "beta": 93.29}, "sites": [["Ag", "4i", 0.3407, 0, 0.1822], ["Au", "4g", 0, 0.2564, 0], ["Au", "4i", 0.1682, 0, 0.8307], ["Au", "8j", 0.1657, 0.2527, 0.3289], ["In", "2c", 0, 0, 0.5]], "relaxed_in": "r²SCAN", "before_relaxation": {"source": "a calculated one from the Alexandria database", "space_group": "C2/m", "cell": {"a": 14.271, "b": 5.89, "c": 5.061, "beta": 92.76}, "sites": [["Ag", "4i", 0.3408, 0, 0.181], ["Au", "4g", 0, 0.2576, 0], ["Au", "4i", 0.1678, 0, 0.8299], ["Au", "8j", 0.1663, 0.253, 0.3281], ["In", "2c", 0, 0, 0.5]]}}, "notes_on_the_results": {"notes": ["The relaxed crystal is itself among the listed phases, one from Alexandria.", "No lower state came from starting with parallel spins."]}, "run_times": {"relaxation_and_ground_state": ["The learned potential PET-MAD, first guess at the structure, which DFT may not use (11 atoms): 18 s on 4 vCPUs (AMD EPYC).", "r²SCAN single point, 2 runs (11 atoms): 19 s (48 k-points, spin-polarised) and 23 s (144 k-points, light settings) on 4 vCPUs.", "r²SCAN single point, 3 runs (11 atoms): from 9 s (144 k-points, spin-polarised, light settings) to 16 s (448 k-points) on 16 vCPUs (AMD EPYC), summing to 36 s.", "r²SCAN relaxation, 2 runs (11 atoms): 14 s (192 k-points, 5 steps) and 25 s (448 k-points, 4 steps) on 16 vCPUs (AMD EPYC).", "r²SCAN single point with band energies (11 atoms, 216 k-points, bands at 316 k-points): 20 s on 16 vCPUs (AMD EPYC).", "r²SCAN single point with density of states (11 atoms, 90 k-points, 720-point k-mesh for the density of states): 22 s on 16 vCPUs (AMD EPYC).", "r²SCAN+SOC single point with density of states (11 atoms, 90 k-points, 720-point k-mesh for the density of states): 52 s on 16 vCPUs (AMD EPYC).", "Together these used 49 vCPU-minutes."]}}